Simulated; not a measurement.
{"formula": "TlCu2AsCl6", "space_group": "R-3", "property": "spin–orbit splittings at the band edges", "method": {"name": "r²SCAN with spin–orbit coupling", "program": "dft", "known_error": "In our tests on 11 semiconductors with no atom heavier than tellurium, r²SCAN's split-off energies were typically 5% under the measured ones (in Carrier and Wei, arXiv:cond-mat/0403409), while its gaps are usually too narrow, and its spin splittings have had only one test against measurement (Sakano et al., arXiv:1205.3005)."}, "notes": ["The bands, and so the gap, were made self-consistent with spin–orbit coupling, with no atom moved.", "The crystal has an inversion, which with time reversal keeps every level twofold, so no band's spins are split.", "Coordinates of k are in the reciprocal axes of the conventional cell.", "The remaining notes are on the crystal's structure and ground state.", "r²SCAN binds monovalent Cu in halides too weakly against divalent Cu and the metal, by 0.3 to 0.5 eV for each Cu atom in our tests against measurement. So it makes the real CuCl, CuBr and CuI unstable, and halides with less Cu too stable.", "r²SCAN+rVV10 puts Cu's and Ag's filled d levels too high, so such a compound's gap is typically 1 to 2 eV too narrow, and can close.", "With spin–orbit coupling a gap in r²SCAN+rVV10 is usually too narrow, so it needn't be nearer the real one than the gap without."], "values": {"r²SCAN_gap_without_the_coupling_eV": 1.93, "r²SCAN_gap_with_the_coupling_eV": 1.82, "valence_top_at": "zone-boundary point k = (0, 0.5, 1)", "conduction_bottom_at": "Γ", "valence_spin_splitting_meV": 0, "valence_spin_splitting_coefficient_α_eV_Å": 0, "conduction_spin_splitting_meV": 0, "conduction_spin_splitting_coefficient_α_eV_Å": 0}, "structure": {"cell": {"a": 6.785, "c": 19.319}, "sites": [["Tl", "3a", 0, 0, 0], ["Cu", "6c", 0, 0, 0.234], ["As", "3b", 0, 0, 0.5], ["Cl", "18f", 0.0131, 0.383, 0.0918]], "relaxed_in": "r²SCAN+rVV10", "starting_structure": "a calculated one from the Alexandria database"}, "ground_state": {"method": "r²SCAN+rVV10", "program": "dft", "energy_above_hull_meV_per_atom": 94, "magnetic_order": "none"}, "notes_on_the_results": {"notes": ["Without the coupling, neither edge is a threefold level that lies clear of the other bands, so no split-off energy is given."]}, "run_times": {"this_property": ["r²SCAN single point, 2 runs (10 atoms): 11 s (50 k-points) and 21 s (196 k-points) on 4 vCPUs (Intel Xeon).", "r²SCAN single point with band energies, 2 runs (10 atoms, 50 k-points): 18 s (bands at 26 k-points) and 22 s (bands at 41 k-points) on 4 vCPUs (Intel Xeon).", "r²SCAN+SOC single point with band energies (10 atoms, 50 k-points, with a search for the band edges over many further k-points): 7 s on 16 vCPUs (AMD EPYC).", "Together these used 6.7 vCPU-minutes."]}}